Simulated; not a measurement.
{"formula": "Ba2SrSnO", "space_group": "Imma", "property": "Seebeck coefficient against doping and temperature", "of": {"carriers": "electrons"}, "method": {"name": "Boltzmann equation at a constant relaxation time, on r²SCAN's bands with spin–orbit coupling and without rVV10", "program": "The DFT code and BoltzTraP2 26.3.1", "known_error": "In our tests on six undoped semimetals at 300 K, it had the wrong sign in four, and missed the measured coefficients by 9 to 177 μV/K. In later tests with the DFT code on ScAs and WSi₂, whose bands overlap by over 1 eV, it had the right signs, and missed their small coefficients by up to 7 μV/K. Our only test on a doped crystal whose bands overlap by over 0.1 eV in r²SCAN was Cu₃SbSe₄, which is really a semiconductor, and there it missed measured coefficients by up to 340 μV/K."}, "notes": ["BoltzTraP2 interpolated the bands from 324 k-points that symmetry leaves distinct, and misses further points near the edges by about 2 meV.", "Each mass is that of one parabolic band with as many electrons and the same conductivity or Seebeck coefficient. Those are of the electrons alone, and count the undoped crystal's own among them.", "The values without an axis are for grains of all orientations side by side.", "While one sign of carrier conducts, the coefficient depends on how the relaxation time changes with energy, and not on its length. The second set of values has scattering in proportion to the density of states, which in doped crystals missed measurements by more, nearly always falling short, and sometimes had the wrong sign. Among undoped semimetals it had the measured sign in CoSi, NbP, NbAs, TaAs and ScAs, but on r²SCAN's bands not in Fe₂VAl.", "Doping only moves the Fermi level in the static crystal's bands, which is crude at 10²¹ per cm³. Phonon drag and polarons are left out, and whether the crystal can be so doped or so heated isn't calculated."], "caution": "Some of these results are doubtful; see the notes after them.", "values": {"net_doping_per_cm3": [1e+18, 1e+19, 1e+20, 1e+21], "seebeck_coefficient_microvolt_per_K": {"300 K": [-29, -88, -60, -36], "600 K": [3, -23, -100, -69], "900 K": [9, -4, -93, -99]}, "seebeck_coefficient_with_scattering_by_density_of_states_microvolt_per_K": {"300 K": [4, -1, -1, -13], "600 K": [24, 20, 1, -20], "900 K": [28, 27, 13, -23]}, "seebeck_coefficient_by_axis_microvolt_per_K": {"a": {"300 K": [-38, -78, -71, -42], "600 K": [-34, -58, -118, -79], "900 K": [-23, -37, -127, -110]}, "b": {"300 K": [-16, -92, -51, -26], "600 K": [29, 3, -83, -54], "900 K": [32, 22, -60, -79]}, "c": {"300 K": [-51, -90, -71, -42], "600 K": [-38, -63, -119, -79], "900 K": [-23, -39, -128, -111]}}, "conductivity_over_relaxation_time_1e18_per_ohm_m_s": {"300 K": [2.1, 2.7, 9.4, 42], "600 K": [4.7, 4.7, 8.4, 42], "900 K": [7.6, 7.5, 9.2, 42]}, "conductivity_over_relaxation_time_by_axis_1e18_per_ohm_m_s": {"a": {"300 K": [1.6, 1.9, 6.5, 40], "600 K": [2.9, 3.0, 6.0, 40], "900 K": [4.8, 4.9, 6.7, 40]}, "b": {"300 K": [3.4, 4.3, 15, 48], "600 K": [8.4, 8.3, 13, 48], "900 K": [13, 13, 14, 47]}, "c": {"300 K": [1.4, 1.8, 6.4, 40], "600 K": [2.7, 2.9, 5.9, 39], "900 K": [4.7, 4.8, 6.6, 39]}}, "undoped_seebeck_coefficient_microvolt_per_K": {"300 K": -19, "600 K": 6, "900 K": 10}, "undoped_seebeck_coefficient_with_scattering_by_density_of_states_microvolt_per_K": {"300 K": 4, "600 K": 25, "900 K": 28}, "undoped_seebeck_coefficient_by_axis_microvolt_per_K": {"a": {"300 K": -32, "600 K": -31, "900 K": -21}, "b": {"300 K": -2, "600 K": 32, "900 K": 33}, "c": {"300 K": -44, "600 K": -35, "900 K": -21}}, "undoped_conductivity_over_relaxation_time_1e18_per_ohm_m_s": {"300 K": 2.1, "600 K": 4.7, "900 K": 7.6}, "undoped_conductivity_over_relaxation_time_by_axis_1e18_per_ohm_m_s": {"a": {"300 K": 1.5, "600 K": 2.9, "900 K": 4.8}, "b": {"300 K": 3.4, "600 K": 8.4, "900 K": 13}, "c": {"300 K": 1.4, "600 K": 2.7, "900 K": 4.7}}, "undoped_carriers_of_each_sign_per_cm3": {"300 K": 5.8e+18, "600 K": 2e+19, "900 K": 4.5e+19}, "fermi_level_above_the_conduction_band_bottom_eV": {"300 K": [0.02, 0.04, 0.14, 0.42], "600 K": [0.0, 0.02, 0.12, 0.41], "900 K": [0.0, 0.01, 0.09, 0.39]}, "conductivity_mass_in_electron_masses": {"300 K": [0.16, 0.17, 0.3, 0.67], "600 K": [0.27, 0.28, 0.36, 0.67], "900 K": [0.39, 0.39, 0.44, 0.67]}, "seebeck_mass_in_electron_masses": {"300 K": [0.38, 0.4, 0.45, 1.2], "600 K": [0.47, 0.47, 0.52, 1.2], "900 K": [0.58, 0.58, 0.63, 1.2]}, "highest_power_factor_over_relaxation_time_1e10_W_per_m_K2_s": {"300 K": 5.5, "600 K": 20, "900 K": 41}, "doping_at_that_power_factor_per_cm3": {"300 K": 1e+21, "600 K": 1e+21, "900 K": 1e+21}, "seebeck_coefficient_at_that_power_factor_microvolt_per_K": {"300 K": -36, "600 K": -69, "900 K": -99}, "with_a_coefficient_of_at_least_100_microvolt_per_K": {"highest_power_factor_over_relaxation_time_1e10_W_per_m_K2_s": {"600 K": 8.1, "900 K": 40}, "doping_at_that_power_factor_per_cm3": {"600 K": 9e+19, "900 K": 9e+20}, "seebeck_coefficient_at_that_power_factor_microvolt_per_K": {"600 K": -100, "900 K": -101}}, "overlap_of_these_bands_eV": 0.1}, "structure": {"cell": {"a": 7.627, "b": 10.451, "c": 7.654}, "sites": [["Ba", "8g", 0.25, 0.0105, 0.25], ["Sr", "4e", 0, 0.25, 0.9766], ["Sn", "4e", 0, 0.25, 0.5057], ["O", "4a", 0, 0, 0]], "relaxed_in": "r²SCAN+rVV10", "starting_structure": "a calculated one, made by putting other elements into a structure from the Materials Project or the Crystallography Open Database and relaxing it with the learned potential PET-OMat"}, "ground_state": {"method": "r²SCAN+rVV10", "program": "dft", "energy_above_hull_meV_per_atom": 24, "magnetic_order": "none"}, "notes_on_the_results": {"notes": ["The undoped crystal's own electrons and holes change the coefficient by 10 μV/K or more up to 10¹⁹ per cm³ at 300 K, up to 10²⁰ at 600 K and up to 10²⁰ at 900 K, and the second set's often at heavier doping and lower temperature too. Those values, of which some even have their sign reversed, hang on the overlap, and on giving electrons and holes the same relaxation time. r²SCAN can close a real gap. HSE06 gives these bands no gap.", "The bands have an overlap of 0.10 eV, against a gap or overlap of under 0.05 eV without spin–orbit coupling. A narrow gap or an overlap can change much with the method, and these results with it.", "Within 0.3 eV of their bottom, the conduction bands have minima at a point near k = (0.15, 0, 0.15) (4 valleys), at Γ (one valley, 0.12 eV higher) and at Γ (one valley, 0.27 eV higher). Here k is in the reciprocal axes of the conventional cell. Valleys with a barrier of under 15 meV between them count as one.", "If the real crystal has a gap, even HSE06 may leave it too narrow or closed, since the structure was relaxed without one, which can move the bonds that set it.", "The undoped values hang on the overlap, and the coefficient above all on the assumption that electrons and holes have the same relaxation time. At 300 K the two sets disagree even in its sign, so the bands alone don't settle it.", "The highest power factor is sought among the dopings of 10¹⁷ to 10²¹ per cm³ that give the coefficient the carriers' own sign, and leave the Fermi level within 0.5 eV of the overlap. At 300, 600 and 900 K it is still rising at one of those limits. At 300, 600 and 900 K its coefficient is under 100 μV/K in size, so the carriers' own conduction of heat would leave a poor thermoelectric.", "The remaining notes are on the crystal's structure and ground state.", "The ground state's bands, in r²SCAN+rVV10, touch or overlap only slightly, and that functional can close a real gap."]}, "run_times": {"this_property": ["r²SCAN single point, 2 runs (10 atoms): 7 s (3×3×3 k-mesh) and 18 s (5×5×5 k-mesh) on 4 vCPUs (Intel Xeon).", "r²SCAN single point with band energies, 2 runs (10 atoms, 4×4×4 k-mesh): 10 s (bands at 92 k-points) and 19 s (bands at 434 k-points) on 16 vCPUs (AMD EPYC).", "r²SCAN single point with band energies, 2 runs (10 atoms, 4×4×4 k-mesh): 14 s (bands at 15 k-points) and 15 s (bands at 29 k-points) on 4 vCPUs (Intel Xeon).", "r²SCAN+SOC single point with band energies, 4 runs (10 atoms, 4×4×4 k-mesh): from 16 s (bands at 27 k-points) to 50 s (bands at 158 k-points) on 16 vCPUs (AMD EPYC), summing to 2.1 min.", "BoltzTraP2, band interpolation and Boltzmann transport (10 atoms, 12 bands, 324 irreducible k-points): 11 s on 4 vCPUs (AMD EPYC).", "BoltzTraP2, band interpolation and search for valleys (10 atoms, 12 bands, 324 irreducible k-points): 9 s on 4 vCPUs (AMD EPYC).", "Together these used 47 vCPU-minutes."]}}